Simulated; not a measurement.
{"formula": "Au5GaSn4", "space_group": "P1", "property": "plasma frequency and Fermi velocity", "method": {"name": "r²SCAN", "program": "The DFT code and BoltzTraP2 26.3.1", "known_error": "In our tests on 28 metals, its plasma frequencies missed the measured ones by 13% in the median and were mostly too high, most of all in the magnets Fe and FeSn, at 1.7 and 2.6 times the measured."}, "notes": ["BoltzTraP2 interpolated the bands from 11584 irreducible k-points. The sums over the Fermi surface are at 300 K, without spin–orbit coupling. The plasma frequency is Drude's, unscreened. All electrons are taken to have one mean free path λ, which isn't calculated. Correlations that make electrons heavier are left out."], "caution": "The crystal's structure or ground state is in some doubt; see the notes after the results.", "structure": {"cell": {"a": 5.505, "b": 6.505, "c": 6.609, "alpha": 85.8, "beta": 67.31, "gamma": 77.56}, "sites": [["Au", "1a", 0, 0, 0], ["Au", "1a", 0.0744, 0.4227, 0.1937], ["Au", "1a", 0.2515, 0.7866, 0.3338], ["Au", "1a", 0.6922, 0.1752, 0.4781], ["Au", "1a", 0.7796, 0.5629, 0.6693], ["Ga", "1a", 0.7236, 0.7912, 0.3368], ["Sn", "1a", 0.1623, 0.1587, 0.5668], ["Sn", "1a", 0.2256, 0.6041, 0.7669], ["Sn", "1a", 0.5522, 0.9645, 0.8916], ["Sn", "1a", 0.6151, 0.4067, 0.102]], "relaxed_in": "r²SCAN", "starting_structure": "a calculated one from the Alexandria database"}, "values": {"plasma_frequency_eV": 5.76, "rms_fermi_velocity_1e5_m_per_s": 8.72, "resistivity_times_mean_free_path_1e-16_ohm_m2": 13.9, "lowest_plasma_frequency_eV": 5.11, "highest_plasma_frequency_eV": 6.62, "resistivity_times_mean_free_path_along_best_axis_1e-16_ohm_m2": 10.8, "resistivity_times_mean_free_path_along_worst_axis_1e-16_ohm_m2": 17.1}, "ground_state": {"method": "r²SCAN", "program": "dft", "energy_above_hull_meV_per_atom": 60, "magnetic_order": "none"}, "notes_on_the_results": {"notes": ["The plasma frequency is 6.62 eV at 16° from a, 5.43 at 21° from b and 5.11 at 22° from [1−1−1], with a root mean square of 5.76. On their own k-mesh, these sums have 0.36 states per eV and atom at the Fermi level.", "The resistivity times λ is 10.8 × 10⁻¹⁶ Ω m² at 16° from a, 15.6 at 17° from b and 17.1 at 23° from the normal to the ab plane, with a harmonic mean of 13.9.", "The remaining notes are on the crystal's structure and ground state.", "Started from a learned potential's guess instead, DFT relaxes the crystal into another form, with space group P1 and 21.48 Å³ per atom, which is 10 meV per atom lower, and which the energy above the hull doesn't count."]}, "run_times": {"this_property": ["r²SCAN single point with band energies, 23 runs (10 atoms, 210 k-points): from 28 s (bands at 320 k-points) to 2.0 min (bands at 1,053 k-points) on 16 vCPUs, summing to 21 min.", "BoltzTraP2, band interpolation and Boltzmann transport, 3 runs (10 atoms): from 8 s (7 bands, 190 irreducible k-points) to 20 s (7 bands, 1,516 irreducible k-points) on 4 vCPUs (AMD EPYC), summing to 36 s.", "BoltzTraP2, band interpolation and Boltzmann transport, 2 runs (10 atoms, 7 bands): 42 s (4,106 irreducible k-points) and 6.3 min (11,584 irreducible k-points) on 32 vCPUs.", "Together these used 9.3 vCPU-hours."]}}